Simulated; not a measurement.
{"formula": "K3U2NpO9", "space_group": "P-3m1", "property": "magnetic ground state among collinear orders", "method": {"name": "r²SCAN", "program": "dft", "known_error": "On compounds of Ce, Yb and the actinides in our tests, it told rightly whether a magnet has a net moment or is an antiferromagnet in 29 of 41, and gave moments to 30 of 43 that have no magnetic order."}, "notes": ["The moments are spins alone, and a site's is that within a sphere whose radius is about 0.4 of its atom's shortest bond.", "A label such as O1 counts that element's sites, in the structure's order.", "The values with spin–orbit coupling rest on a further run, with no atom moved and the spins started along c. All the others leave it out. A small change in an actinide's spin doesn't show that the coupling matters little.", "A partly filled 5f shell has several states in r²SCAN, and a calculation can end in one that is up to 0.1 eV per atom above the lowest, with another gap and another ranking of the magnetic orders.", "The moments on uranium and neptunium are the spins alone, without the orbital moment, which opposes the spin and is usually as large or larger. The real moments on uranium and neptunium, and their order, may be quite different, or they may vanish.", "r²SCAN puts the filled 5f levels of uranium and neptunium too high and the empty ones too low, so the real gap may be much wider than r²SCAN's, as it was by 1.5 to 2 eV in our tests of three dioxides.", "With spin–orbit coupling a gap in r²SCAN is usually too narrow, so it needn't be nearer the real one than the gap without."], "caution": "Some of these results are doubtful; see the notes after them.", "structure": {"cell": {"a": 6.074, "c": 7.452}, "sites": [["K", "1a", 0, 0, 0], ["K", "2d", "1/3", "2/3", 0.3335], ["U", "2d", "1/3", "2/3", 0.8329], ["Np", "1b", 0, 0, 0.5], ["O", "3e", 0.5, 0, 0], ["O", "6i", 0.1661, 0.8339, 0.6666]], "relaxed_in": "r²SCAN", "starting_structure": "a calculated one from the Alexandria database"}, "values": {"magnetic_order": "antiferromagnetic", "kind_of_order_is_decided_in_this_method": true, "net_moment_μB_per_formula_unit": 0.0, "site_moments_μB": {"U": [0.89, -0.89], "Np": [1.81, -1.81], "O1": [0.04, -0.04, 0.0]}, "with_spin_orbit": {"sizes_of_spin_moments_μB": {"U": 0.83, "Np": 1.67}}, "without_it_on_the_same_k_points": {"sizes_of_spin_moments_μB": {"U": 0.89, "Np": 1.81}}}, "ground_state": {"method": "r²SCAN", "program": "dft", "energy_above_hull_meV_per_atom": 13}, "notes_on_the_results": {"notes": ["By their coarse meshes of k-points, the list's energies can be several meV off.", "Spins are opposed in 2/3 of the Np–U pairs at 4.30 Å and in 2/3 of the U–U pairs at 4.30 Å. The spins form alternating (110) layers, 3.0 Å apart. The pairs that O bridges at over 140° are Np–O–U at 4.30 Å (180°), 2/3 opposed; and U–O–U at 4.30 Å (180°), 2/3 opposed.", "This is the lowest state found from 14 collinear starts. The list's distances and energies, per U or Np atom, are from rougher runs with fewer k-points, on the structure relaxed from parallel spins. With the two compared states relaxed and with the full k-points, this state lies 16.3 meV per U or Np atom below parallel spins. The order that is lowest in the list has no final run to set against this one, so the pattern of the opposed spins is in doubt. The list leaves out further states, from +87 up. In the list, the states at +81 and +85 are metals.", "The starting structure's symmetry leaves electrons in a partly filled degenerate level, which this order's lower symmetry splits. Parallel spins weren't found with the same distortion, so the small difference between the two may hold more than a coupling of the spins.", "Spin–orbit coupling, which the search of orders leaves out, splits an f shell's levels by itself, so the real crystal may gain nothing by distorting.", "In its magnetic order, a distortion strains the crystal by up to 0.3% and shifts atoms by up to 0.09 Å, which is averaged out in the structure that is given. Before that averaging, Np has 6 O (4 at 2.10 and 2 at 2.22 Å); U has 6 O (1 at 2.09, 3 at 2.15 and 2 at 2.18 Å)."]}}